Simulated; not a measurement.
{"formula": "LaPtSb", "space_group": "P6_3mc", "property": "electric field gradients and quadrupole couplings", "method": {"name": "r²SCAN+rVV10", "program": "dft", "known_error": "These runs use's own PAW data, which differ from the ground state's."}, "notes": ["The gradients are for atoms at rest. Vzz is the tensor's principal value of largest size. A coupling is the size of eQVzz/h, for the isotope's tabulated quadrupole moment Q (Stone, IAEA, INDC(NDS)-0833, 2021).", "Spin–orbit coupling is left out, which can move the gradients at and beside Pt and Sb. In our tests it moved some heavy elements' by next to nothing, and Bi's in Bi₂Se₃ by over half.", "We haven't compared a gradient at Pt with measurement, so the known error doesn't cover it."], "caution": "Some of these results are doubtful; see the notes after them.", "structure": {"cell": {"a": 4.566, "c": 8.343}, "sites": [["La", "2a", 0, 0, 0], ["Pt", "2b", "1/3", "2/3", 0.2237], ["Sb", "2b", "1/3", "2/3", 0.7582]], "relaxed_in": "r²SCAN+rVV10", "starting_structure": "a calculated one from the Alexandria database"}, "values": {"sites": {"La": {"Vzz_1e21_V_per_m2": -0.47, "asymmetry": 0.0, "isotope": "139La", "quadrupole_coupling_size_MHz": 2.33, "highest_NQR_line_MHz": 0.499}, "Pt": {"Vzz_1e21_V_per_m2": 34.3, "asymmetry": 0.0, "Vzz_axis": "along c"}, "Sb": {"Vzz_1e21_V_per_m2": -11.3, "asymmetry": 0.0, "isotope": "121Sb", "quadrupole_coupling_size_MHz": 148, "highest_NQR_line_MHz": 44.4}}}, "ground_state": {"method": "r²SCAN+rVV10", "program": "dft", "energy_above_hull_meV_per_atom": 0, "magnetic_order": "none"}, "notes_on_the_results": {"notes": ["By Löwdin's projections in the DFT code, Pt's d orbitals hold 9.11 electrons, and dxy + dx²−y² − (dxz + dyz)/2 − dz² is −0.11, with z along the axis of Vzz. These counts move charge from anions to cations, so they compare only between sites with like neighbours, and to about 0.03 electron. A positive imbalance makes Vzz more positive, but uneven p orbitals, which aren't counted, often outweigh it.", "The gradient at Pt is what is left of large parts that cancel.", "At La and Sb, a coarser mesh of k-points may change the gradient by up to a quarter, or by 0.04 × 10²¹ V/m² where it is small."]}, "run_times": {"this_property": ["r²SCAN+rVV10 single point with electric field gradients (6 atoms, 3,240 k-points): 63 s on 4 vCPUs (Intel Xeon).", "r²SCAN+rVV10 single point with electric field gradients on a coarser k-mesh as a check (6 atoms, 1,568 k-points): 89 s on 4 vCPUs (Intel Xeon).", "r²SCAN+rVV10 single point (6 atoms, 726 k-points): 23 s on 4 vCPUs (AMD EPYC).", "Together these used 12 vCPU-minutes."]}}